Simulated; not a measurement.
{"formula": "Pd3Au2Sb2", "space_group": "C2/m", "property": "orbital make-up of the electronic states", "method": {"name": "r²SCAN, with Löwdin's projections of the states", "program": "our DFT code", "known_error": "In our tests on 61 crystals, our DFT code and VASP agreed within 0.05 eV on a centre and 1 point on a share nine times in ten, but another choice of orbitals often changes a share by 10 to 60% of itself, and typically moves a centre by 0.1 eV, or by 0.3 for an early metal's d and 0.7 for a metal's p."}, "notes": ["Our DFT code projects the states on free atoms' orbitals, made orthogonal by Löwdin's method, and our own script averages over energy, so counts and shares are approximate.", "A shell's centre is the mean energy of the middle 80% of its filled states, over all its element's atoms, and its marks are the means around their 10% and 90% points. Its count includes its share of the bonds, so a formally empty shell has one too.", "Energies are from the Fermi level, and states are counted down to −12 eV, or −17 for Sb 5s and Sb 5p. A shell may have gaps between its marks, so its centre is a mean and needn't be a level. Weight in a distant band can pull a mark far out, and the centre too.", "Densities of states are of both spins, and are converged to about 5%, except beside narrow peaks and in dips. Those at the Fermi level are averaged over about 0.1 eV, so beside a steep edge they take in its tail.", "The rest of the states lies in shells that aren't named, such as most elements' outer s, or in no orbital, as between the atoms. Most metals' empty p shells aren't projected on, so their neighbours' counts and shares take in part of that weight.", "These states are calculated without spin–orbit coupling, which would split Au 5d and Sb 5p."], "values": {"filled_shells": {"Pd 4d": {"electrons_per_atom": 9.4, "centre_eV": -3.22, "lower_mark_eV": -5.4, "upper_mark_eV": -1.6}, "Au 5d": {"electrons_per_atom": 9.7, "centre_eV": -4.42, "lower_mark_eV": -5.9, "upper_mark_eV": -2.5}, "Sb 5s": {"electrons_per_atom": 1.7, "centre_eV": -9.67, "lower_mark_eV": -11.4, "upper_mark_eV": -1.8}, "Sb 5p": {"electrons_per_atom": 3.3, "centre_eV": -4.24, "lower_mark_eV": -6.7, "upper_mark_eV": -0.8}}, "states_at_the_fermi_level_per_eV_per_atom": 0.23, "mean_states_per_eV_per_atom_in_ranges_from_the_fermi_level": {"−1.5 to 0 eV": 0.51, "−0.3 to 0 eV": 0.26, "0 to 0.3 eV": 0.26, "0 to 1.5 eV": 0.36}, "shares_at_the_fermi_level_percent": {"Sb 5p": 33, "Pd 4d": 31, "Au 5d": 7, "Sb 5s": 7, "the rest": 23}, "states_at_the_fermi_level_per_eV_per_atom_of_its_element": {"Pd 4d": 0.17, "Au 5d": 0.056, "Sb 5s": 0.056, "Sb 5p": 0.27}}, "structure": {"cell": {"a": 8.37, "b": 4.408, "c": 7.254, "beta": 107.59}, "sites": [["Pd", "2a", 0, 0, 0], ["Pd", "4i", 0.2718, 0, 0.8266], ["Au", "4i", 0.1402, 0, 0.4167], ["Sb", "4i", 0.4181, 0, 0.2164]], "relaxed_in": "r²SCAN", "starting_structure": "a calculated one from the Alexandria database"}, "ground_state": {"method": "r²SCAN", "program": "our DFT code", "energy_above_hull_meV_per_atom": 84, "magnetic_order": "none"}, "notes_on_the_results": {"notes": ["Within 1.5 eV of the Fermi level the density of states, per eV and atom and averaged over about 0.1 eV, is highest (0.74) at −1.45 eV. Within 1.5 eV of the Fermi level it is lowest (0.23) at the Fermi level.", "The remaining notes are on the crystal's structure and ground state.", "The crystal's relaxation began in space group P-1 with 7 atoms in the primitive cell, and ended within 0.03 Å of the higher symmetry of space group C2/m."]}, "run_times": {"this_property": ["Our DFT code, r²SCAN single point with density of states (7 atoms, 405 k-points, 2,890-point k-mesh for the density of states): 52 s on 16 vCPUs (AMD EPYC)."]}}